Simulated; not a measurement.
{"formula": "BaMnSe2", "space_group": "P2_1/c", "property": "relaxed structure and formation energy", "method": {"name": "r²SCAN+rVV10", "program": "dft"}, "notes": ["A learned potential took the relaxation's first steps, and DFT finished it. No distortion of lower symmetry was looked for, except any that an order of spins or orbitals brings, so the crystal may be unstable against one.", "The hull is built from a list of measured and predicted phases of these elements, in the same method. Most of those were relaxed by a learned potential and then loosely by DFT, which in a few left the potential's cell as it was.", "In our tests the cohesive energies of 22 transition metals missed by 0.4 eV per atom on average, and a compound carries its elements' errors in proportion.", "A label such as Se1 counts that element's sites, in the structure's order.", "The formation energy is relative to bcc Ba, antiferromagnetic δ-Mn (lower in r²SCAN+rVV10 than its usual form) and trigonal Se.", "Our list of phases has no other structure of this formula, so none was compared.", "Without a U, the gap in r²SCAN+rVV10 of a compound with moments on an open d shell can be several times too narrow.", "r²SCAN+rVV10 can choose the wrong magnetic order, or give one to a crystal that really has none."], "values": {"formation_energy_eV_per_atom": -1.648, "energy_above_hull_meV_per_atom": 41, "cohesive_energy_eV_per_atom": 4.42, "band_gap_eV": 2.01, "gap_is_direct": false, "least_direct_gap_eV": 2.11, "density_g_per_cm3": 5.03, "volume_Å3_per_atom": 28.93, "magnetic_order": "antiferromagnetic", "kind_of_order_is_decided_in_this_method": true, "net_moment_μB_per_formula_unit": 0.0, "dimensions_of_bonding": 3, "is_polar": false, "nearest_neighbours_Å": {"Mn–Se": 2.49, "Ba–Se": 3.2}, "neighbours": {"Ba": "7 Se at 3.20 to 3.38 Å", "Mn": "4 Se at 2.49 to 2.56 Å [MnSe₄, with angles of 96 to 119°]", "Se1": "2 Mn at 2.55 and 2.56 Å (102° apart) and 4 Ba at 3.29 to 3.37 Å", "Se2": "2 Mn at 2.49 and 2.54 Å (148° apart) and 3 Ba (1 at 3.20, 1 at 3.36 and 1 at 3.38 Å)"}, "shortest_distances_of_other_pairs_Å": {"Ba–Mn": 3.53, "Mn–Mn": 3.98}, "lowest_mixture_of_other_formulas": [{"formula": "Ba2MnSe3", "space_group": "Pnma", "share_of_atoms": 0.75, "formation_energy_eV_per_atom": -1.942, "structure_is_from": "the Materials Project"}, {"formula": "MnSe", "space_group": "P6_3/mmc", "share_of_atoms": 0.25, "formation_energy_eV_per_atom": -0.93, "structure_is_from": "the Materials Project"}], "energy_above_that_mixture_meV_per_atom": 41}, "structure": {"cell": {"a": 7.527, "b": 8.22, "c": 7.559, "beta": 98.24}, "sites": [["Ba", "4e", 0.1866, 0.0783, 0.3025], ["Mn", "4e", 0.338, 0.674, 0.2777], ["Se", "4e", 0.125, 0.7287, 0.5037], ["Se", "4e", 0.4177, 0.1122, 0.7152]], "relaxed_in": "r²SCAN+rVV10", "before_relaxation": {"source": "a calculated one from the Alexandria database", "space_group": "P2_1/c", "cell": {"a": 7.648, "b": 8.293, "c": 7.72, "beta": 98.22}, "sites": [["Ba", "4e", 0.1877, 0.079, 0.3035], ["Mn", "4e", 0.3376, 0.6746, 0.2725], ["Se", "4e", 0.127, 0.7281, 0.5012], ["Se", "4e", 0.4173, 0.1133, 0.7094]]}}, "notes_on_the_results": {"notes": ["Through its 7 Se, Ba shares a face with 1 Mn, edges with 7 Ba and 3 Mn, and corners with 4 Ba and 5 Mn. Through its 4 Se, Mn shares a face with 1 Ba, edges with 3 Ba, and corners with 5 Ba and 4 Mn (Mn–Se–Mn 102 to 148°).", "The band gap is indirect, from a point near k = (0.13, 0.31, 0.02) to the zone-boundary point k = (0.5, 0.5, 0). The least direct gap lies at a point near k = (0.29, 0.39, 0.01). Here k is in the reciprocal axes of the conventional cell."], "on_the_method": {"known_error": "On compounds with a large volume per atom in our tests, it missed measured formation enthalpies by 0.06 eV per atom and volumes by 1.7% on average. Its competing phases and elements may have used any of our builds. Put on one zero, their energies agreed within 0.13 meV per atom in nine of ten, but about one magnetic run in fifty ended in another state."}}, "run_times": {"relaxation_and_ground_state": ["The learned potential PET-OMat, first guess at the structure, which DFT may not use (16 atoms): 11 s on 4 vCPUs (AMD EPYC).", "r²SCAN+rVV10 single point, 21 runs (spin-polarised): from 5 s (16 atoms, 24 k-points, light settings) to 22 s (16 atoms, 90 k-points) on 16 vCPUs (AMD EPYC), summing to 4.0 min.", "r²SCAN+rVV10 relaxation, 2 runs (16 atoms, 3×3×3 k-mesh, spin-polarised): 20 s (5 steps) and 21 s (6 steps) on 16 vCPUs (AMD EPYC).", "r²SCAN+rVV10 single point with band energies, 4 runs (16 atoms, 90 k-points, spin-polarised): from 37 s (bands at 8 k-points) to 65 s (bands at 115 k-points) on 16 vCPUs (AMD EPYC), summing to 3.6 min.", "Together these used 2.2 vCPU-hours."]}}